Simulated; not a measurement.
{"formula": "K2LiAgTe2", "space_group": "Ibam", "property": "effective masses", "method": {"name": "r²SCAN+rVV10 without spin–orbit coupling or phonons, as the bare bands' conductivity masses, averaged over each edge's carriers at 300 K", "program": "The DFT code and BoltzTraP2 26.3.1", "known_error": "In our tests against HSE06 with spin–orbit coupling, r²SCAN's mean masses were 8% off for the electrons of 12 semiconductors and 13% off for the holes of nine, which were mostly too light."}, "notes": ["A carrier's mass is the harmonic mean over directions.", "The distance to the next band is the least at one k-point, among the states within 0.1 eV of the edge.", "Spin–orbit coupling on its heavy atoms can change the masses markedly.", "The remaining notes are on the crystal's structure and ground state.", "r²SCAN+rVV10 puts Cu's and Ag's filled d levels too high, so such a compound's gap is typically 0.6 to 1.1 eV too narrow, and can close.", "With spin–orbit coupling a gap in r²SCAN+rVV10 is usually too narrow, so it needn't be nearer the real one than the gap without."], "structure": {"cell": {"a": 6.752, "b": 15.564, "c": 6.748}, "sites": [["K", "8j", 0.2393, 0.3328, 0], ["Li", "4a", 0, 0, 0.25], ["Ag", "4b", 0.5, 0, 0.25], ["Te", "8j", 0.2412, 0.1039, 0]], "relaxed_in": "r²SCAN+rVV10", "starting_structure": "a calculated one from the Alexandria database"}, "values": {"electron_mass_mₑ": 0.24, "electron_masses_by_direction_mₑ": {"along b": 0.23, "along c": 0.24, "along a": 0.25}, "electron_density_of_states_mass_mₑ": 0.23, "effective_density_of_conduction_states_at_300_K_per_cm3": 2.8e+18, "conduction_bottom_at": "Γ", "distance_to_the_next_conduction_band_eV": 0.5, "hole_mass_mₑ": 0.94, "hole_masses_by_direction_mₑ": {"along c": 0.59, "along a": 0.69, "along b": 24}, "hole_density_of_states_mass_mₑ": 1.6, "effective_density_of_valence_states_at_300_K_per_cm3": 4.9e+19, "valence_top_at": "Γ", "distance_to_the_next_valence_band_eV": 0.04}, "ground_state": {"method": "r²SCAN+rVV10", "program": "dft", "energy_above_hull_meV_per_atom": 6, "magnetic_order": "none"}, "run_times": {"this_property": ["r²SCAN+rVV10 single point with band energies, 6 runs (12 atoms, 32 k-points): from 5 s (bands at 32 k-points) to 24 s (bands at 320 k-points) on 16 vCPUs, summing to 87 s.", "BoltzTraP2, band interpolation and Boltzmann transport (12 atoms, 4 bands, 684 irreducible k-points): 18 s on 4 vCPUs (AMD EPYC).", "Together these used 24 vCPU-minutes."]}}